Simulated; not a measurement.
{"formula": "Ti8ON7", "space_group": "Fm-3m", "property": "vacancy", "of": {"defect": "N vacancy", "site": ["N", "24d", 0, 0.25, 0.25], "charge": 0}, "method": {"name": "r²SCAN supercell, relaxed in a fixed cell", "program": "dft", "known_error": "In 25 pure metals the vacancy's energy was 0.3 eV from the measured one on average and up to 1.1 eV off; no alloy or metallic compound was checked, and of magnetic compounds only two oxides, whose O vacancies were 0.3 and 0.9 eV too high."}, "notes": ["It is in a supercell of 96 atoms that repeats every 10.4 Å.", "In the compound the chemical potential of N is at most its element's, and wherever it is lower, the vacancy costs less by as much.", "An element's sites are numbered in the order in which the structure lists them."], "structure": {"cell": {"a": 8.483}, "sites": [["Ti", "8c", 0.25, 0.25, 0.25], ["Ti", "24e", 0.2612, 0, 0], ["O", "4a", 0, 0, 0], ["N", "4b", 0.5, 0.5, 0.5], ["N", "24d", 0, 0.25, 0.25]], "relaxed_in": "r²SCAN", "starting_structure": "an ordered model of a disordered alloy, made by putting other elements into a structure from the Materials Project or the Crystallography Open Database and relaxing it with the learned potential PET-OMat"}, "values": {"formation_energy_with_its_atom_put_in_its_element_eV": 3.2, "the_same_with_no_atom_moved_eV": 3.44, "element_as": "N₂ molecules", "change_of_net_moment_muB": 0.0}, "ground_state": {"method": "r²SCAN", "program": "dft", "energy_above_hull_meV_per_atom": 2, "magnetic_order": "none"}, "notes_on_the_results": {"notes": ["Of the sites that DFT relaxed, the cheapest is N2.", "Relaxing moves the nearest atoms: 6 Ti by 0.06 Å outwards on average.", "A learned potential (PET-OMat) gave DFT its first guesses, and found no other low minimum by pushing the atoms around this vacancy. Also relaxed: N1, 0.73 eV higher (its largest move is Ti's 0.05 Å). That comparison is only on the relaxation's coarser k-points."]}, "run_times": {"this_property": ["The learned potential PET-OMat, relaxations of a supercell with a vacancy (95 atoms, 2 defect positions): 44 s on 16 vCPUs (AMD EPYC).", "r²SCAN relaxation in a fixed cell, 3 runs (3×3×3 k-mesh): from 55 s (95 atoms, 4 steps) to 62 s (95 atoms, 5 steps) on 16 vCPUs (AMD EPYC), summing to 2.9 min.", "r²SCAN single point, 7 runs (95 atoms): from 30 s (3×3×3 k-mesh) to 3.1 min (180 k-points) on 16 vCPUs (AMD EPYC), summing to 9.2 min.", "r²SCAN single point, 2 runs (16 atoms): 18 s (162 k-points) and 71 s (1,080 k-points) on 4 vCPUs (AMD EPYC).", "Together these used 3.5 vCPU-hours.", "Its runs, timed or not, include those on the perfect crystal, but not any shared ones behind its element's energy."]}}